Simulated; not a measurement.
{"formula": "Mg2ZnN2", "space_group": "I4/mmm", "property": "point defect", "of": {"defect": "Li on Zn's site"}, "method": {"name": "HSE06 supercell at one k-point, with the atoms held where r²SCAN left them after a search in PBEsol, and corrected for its size", "program": "VASP 6.6.1, with our DFT code for the band gap and the permittivities, and pydefect 0.10.1 for the correction"}, "notes": ["Charges from +3 to −1 were calculated, in a supercell of 65 atoms whose images lie 10.0 Å apart. There, at one mean-value k-point, away from Γ, VASP relaxed 13 defect structures with PBEsol, and then, with r²SCAN, the best at each charge that the defect held. A relaxation stops, often at its first step in the second functional, once it is predicted to gain under 4 meV more in the first or 8 meV in the second, and that gain is counted. One that runs out of steps may have up to 50 meV left. The size correction (after Kumagai and Oba) uses a static permittivity of 11.7 to 12.7 by axis.", "Only the nearest neighbours are listed, so longer bonds may be left out."], "caution": "Some of these results are doubtful; see the notes after them.", "values": {"host_band_gap_eV": 1.33, "stable_charges": null, "transition_levels": [{"charges": "+2/-1", "above_valence_band_eV": null, "below_conduction_band_eV": null}]}, "structure": {"cell": {"a": 3.128, "c": 12.132}, "sites": [["Mg", "4e", 0, 0, 0.3277], ["Zn", "2a", 0, 0, 0], ["N", "4e", 0, 0, 0.1504]], "relaxed_in": "r²SCAN", "starting_structure": "a calculated one, made by putting other elements into a structure from the Materials Project or the Crystallography Open Database and relaxing it with the learned potential PET-OMat"}, "ground_state": {"method": "r²SCAN", "program": "our DFT code", "energy_above_hull_meV_per_atom": 62, "magnetic_order": "none"}, "notes_on_the_results": {"notes": ["VASP then ran HSE06 on three of the defect's structures and on the perfect cell, with the atoms held. Those are the states that were stable in r²SCAN or might become so, and the hybrid hasn't tested any other charge. The valence-band top is the perfect cell's highest level, moved by r²SCAN's step from its k-point to the true top, and the gap of 1.3 eV is HSE06's by our DFT code.", "The study in r²SCAN has these doubts. The closed shell at a charge of +1 came out unstable beside a stable open one, from whose structure it wasn't started. So a lower form or spin of it may have been missed, and its energy and levels aren't settled. That charge may be the lowest in mid-gap, so the energy there isn't settled. The hybrid ran only on its structures, so a level beside a charge of +1 isn't settled here either.", "As the Fermi level rises through the gap, the defect's charge seems to go from +2 to −1. (+2/−1) isn't settled, and came out 0.32 eV above the valence-band top and 1.01 eV below the conduction-band bottom. It takes more than one electron at once (negative U), and there the charge +1 lies 0.04 eV higher and 0 lies 0.24 eV higher by a hydrogen-like estimate.", "Counting from the valence-band top, the study from r²SCAN's energies, in the same gap, has (+2/−1) at 0.34 eV. Not all of that study's levels are settled.", "At a charge of −1, it has 2 N at 1.86 Å, where Zn had 2 N at 1.82 Å. At a charge of +2, with one unpaired electron and 78% of the atoms' spin on two N, it has 2 N at 1.89 Å, where Zn had 2 N at 1.82 Å, and lies 0.3 Å off the site, and one N atom has moved 1.7 Å off its site, and two N have formed a bond of 1.46 Å.", "At a charge of +2, HSE06 leaves a force of 1.5 eV/Å, net of any in the perfect cell, on an atom, so that state might gain up to some tenths of an eV by relaxing.", "The remaining notes are on the crystal's structure and ground state.", "The crystal lies 62 meV per atom above another structure of this formula, one from our own calculations in space group I4/mmm too but with its atoms arranged differently.", "At its size, the gap in r²SCAN is typically 20 to 40% too narrow, by our tests, and can be under half the real one."], "on_the_method": {"known_error": "Only two deep acceptors' levels were checked, which were 0.06 and 0.13 eV deeper than measured."}}, "run_times": {"this_property": ["Our DFT code, r²SCAN single point (5 atoms, 144 k-points): 3 s on 4 vCPUs (Intel Xeon Platinum 8488C).", "Our DFT code, HSE06 single point with band energies (5 atoms, 243 k-points, bands at 2 k-points): 17 s on 16 vCPUs (Intel Xeon).", "Our DFT code, r²SCAN single point with band energies (5 atoms, 486 k-points, bands at 4 k-points): 3 s on 4 vCPUs (Intel Xeon 6975P-C).", "Our DFT code, r²SCAN DFPT Γ-point phonons, permittivity and Born charges with their ground state (5 atoms, 400 k-points, further k-points of its own for the field's response): 14 s on 16 vCPUs (AMD EPYC).", "pydefect, finite-size charge corrections, 17 runs: 1 to 4 s each on 4 vCPUs, summing to 42 s.", "Its runs, timed or not, include those on the perfect crystal, and the semilocal search for the defect's structures."]}}